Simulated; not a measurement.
{"formula": "EuZn2Sn2", "space_group": "P4/nmm", "property": "plasma frequency and Fermi velocity", "method": {"name": "r²SCAN", "program": "The DFT code and BoltzTraP2 26.3.1", "known_error": "In our tests on 28 metals, its plasma frequencies missed the measured ones by 13% in the median and were mostly too high, most of all in the magnets Fe and FeSn, at 1.7 and 2.6 times the measured."}, "notes": ["BoltzTraP2 interpolated the bands from 5607 irreducible k-points. The sums over the Fermi surface are at 300 K, without spin–orbit coupling. The plasma frequency is Drude's, unscreened. All electrons are taken to have one mean free path λ, which isn't calculated. Correlations that make electrons heavier are left out.", "These are the figures of the magnetic order that is given, and can change much with that order.", "The remaining notes are on the crystal's structure and ground state.", "r²SCAN puts Eu's filled 4f levels too high, which narrows the gap of a compound of divalent Eu or closes it, and its volume can be 5% too small.", "r²SCAN can choose the wrong magnetic order in a metal."], "caution": "The crystal's structure or ground state is in some doubt; see the notes after the results.", "structure": {"origin_choice": 2, "cell": {"a": 4.601, "c": 11.183}, "sites": [["Eu", "2c", 0.25, 0.25, 0.2449], ["Zn", "2a", 0.75, 0.25, 0], ["Zn", "2c", 0.25, 0.25, 0.637], ["Sn", "2b", 0.75, 0.25, 0.5], ["Sn", "2c", 0.25, 0.25, 0.8675]], "relaxed_in": "r²SCAN", "starting_structure": "a calculated one from the Materials Project"}, "values": {"plasma_frequency_eV": 4.19, "rms_fermi_velocity_1e5_m_per_s": 8.39, "resistivity_times_mean_free_path_1e-16_ohm_m2": 26.0, "lowest_plasma_frequency_eV": 1.07, "highest_plasma_frequency_eV": 5.07, "resistivity_times_mean_free_path_along_best_axis_1e-16_ohm_m2": 18.0, "resistivity_times_mean_free_path_along_worst_axis_1e-16_ohm_m2": 255}, "ground_state": {"method": "r²SCAN", "program": "dft", "energy_above_hull_meV_per_atom": 13, "magnetic_order": "antiferromagnetic", "kind_of_order_is_decided_in_this_method": false}, "notes_on_the_results": {"notes": ["The plasma frequency is 5.07 eV in the ab plane and 1.07 along c, with a root mean square of 4.19. On their own k-mesh, these sums have 0.23 states per eV and atom at the Fermi level.", "The resistivity times λ is 18.0 × 10⁻¹⁶ Ω m² in the ab plane and 255 along c, with a harmonic mean of 26.0.", "The remaining notes are on the crystal's structure and ground state.", "The magnetic order is undecided, since the lowest states are too close to rank with confidence."]}, "run_times": {"this_property": ["r²SCAN single point with band energies, 26 runs (20 atoms, 256 k-points, spin-polarised): from 27 s (bands at 30 k-points) to 3.6 min (bands at 320 k-points) on 16 vCPUs (AMD EPYC), summing to 59 min.", "BoltzTraP2, band interpolation and Boltzmann transport, 6 runs (20 atoms, 32 bands): from 12 s (30 irreducible k-points) to 59 s (2,079 irreducible k-points) on 4 vCPUs (AMD EPYC), summing to 2.8 min.", "BoltzTraP2, band interpolation and Boltzmann transport (20 atoms, 32 bands, 5,607 irreducible k-points): 4.3 min on 32 vCPUs (AMD EPYC).", "Together these used 18 vCPU-hours."]}}